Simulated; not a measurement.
{"formula": "Fe2PtCu", "space_group": "Cmmm", "property": "relaxed structure and formation energy", "method": {"name": "r²SCAN", "program": "dft", "known_error": "On magnetic metals in our tests, it missed measured formation enthalpies by 0.08 eV per atom and volumes by 2% on average. Its competing phases and elements may have used any of our builds. Put on one zero, their energies agreed within 0.13 meV per atom in nine of ten, but about one magnetic run in fifty ended in another state."}, "notes": ["A learned potential took the relaxation's first steps, and DFT finished it. No distortion of lower symmetry was looked for, except any that an order of spins or orbitals brings, so the crystal may be unstable against one.", "The values with spin–orbit coupling rest on a further run, with no atom moved and the spins started along c. All the others leave it out.", "The hull is built from a list of measured and predicted phases of these elements, in the same method. Most of those were relaxed by a learned potential and then loosely by DFT, which in a few left the potential's cell as it was.", "In our tests the cohesive energies of 22 transition metals missed by 0.4 eV per atom on average, and a compound carries its elements' errors in proportion.", "The states at the Fermi level are averaged over about 0.1 eV.", "The formation energy is relative to ferromagnetic bcc Fe, fcc Pt and fcc Cu.", "Our list of phases has no other structure of this formula, so none was compared.", "r²SCAN puts the magnetic metals Cr, Fe and Co too low in energy beside many of their compounds, so one that has been made can seem unstable, most of all where that element is among its competing phases. In our tests, the formation energies of CoSb, Co₂P, Zr₂Co, HfCo₂, FeGe, FeSi and Cr₃Si lay about 0.1 to 0.2 eV per atom above measured ones, but those of Pt's alloys with Cr or Fe (CrPt₃, FePt, FePt₃ and Fe₃Pt) lay about as far below.", "r²SCAN can give a metal moments that are too large, or that the real one lacks, and can choose the wrong order."], "values": {"formation_energy_eV_per_atom": -0.126, "energy_above_hull_meV_per_atom": 66, "cohesive_energy_eV_per_atom": 4.85, "band_gap_eV": 0.0, "states_at_fermi_level_per_eV_per_atom": 0.5, "unenhanced_sommerfeld_coefficient_mJ_per_K2_per_mol_of_atoms": 1.19, "density_g_per_cm3": 11.84, "volume_Å3_per_atom": 12.98, "magnetic_order": "ferromagnetic", "kind_of_order_is_decided_in_this_method": true, "net_moment_μB_per_formula_unit": 6.41, "formation_energy_with_spin_orbit_eV_per_atom": -0.123, "band_gap_with_spin_orbit_eV": 0.0, "states_at_fermi_level_with_spin_orbit_per_eV_per_atom": 0.51, "dimensions_of_bonding": 3, "is_polar": false, "nearest_neighbours_Å": {"Fe–Fe": 2.58, "Pt–Cu": 2.58}, "neighbours": {"Fe": "4 Fe (2 at 2.58 and 2 at 2.67 Å), 4 Pt at 2.65 Å and 4 Cu at 2.65 Å [cuboctahedron]", "Pt": "2 Cu at 2.58 Å, 8 Fe at 2.65 Å and 2 Pt at 2.67 Å [cuboctahedron]", "Cu": "2 Pt at 2.58 Å, 8 Fe at 2.65 Å and 2 Cu at 2.67 Å [cuboctahedron]"}, "lowest_mixture_of_other_formulas": [{"formula": "Fe3Pt", "space_group": "Pm-3n", "share_of_atoms": 0.625, "formation_energy_eV_per_atom": -0.207, "structure_is_from": "Alexandria"}, {"formula": "PtCu7", "space_group": "Fm-3m", "share_of_atoms": 0.25, "formation_energy_eV_per_atom": -0.088, "structure_is_from": "Alexandria"}, {"formula": "FePt2Cu", "space_group": "I4/mmm", "share_of_atoms": 0.125, "formation_energy_eV_per_atom": -0.327, "structure_is_from": "OQMD"}], "energy_above_that_mixture_meV_per_atom": 66}, "structure": {"cell": {"a": 5.16, "b": 7.547, "c": 2.667}, "sites": [["Fe", "4e", 0.25, 0.25, 0], ["Pt", "2c", 0.5, 0, 0.5], ["Cu", "2d", 0, 0, 0.5]], "relaxed_in": "r²SCAN", "before_relaxation": {"source": "a calculated one from the Alexandria database", "space_group": "Cmmm", "cell": {"a": 5.185, "b": 7.596, "c": 2.655}, "sites": [["Fe", "4e", 0.25, 0.25, 0], ["Pt", "2c", 0.5, 0, 0.5], ["Cu", "2d", 0, 0, 0.5]]}}, "notes_on_the_results": {"notes": ["The Fe₃Pt in the mixture lies 52 meV per atom below a measured form, which is in space group Pm-3m (COD 1523353)."]}, "run_times": {"relaxation_and_ground_state": ["The learned potential PET-OMat, first guess at the structure, which DFT may not use (4 atoms): 9 s on 4 vCPUs (AMD EPYC).", "r²SCAN single point, 13 runs: from 8 s (4 atoms, 225 k-points, spin-polarised) to 32 s (8 atoms, 300 k-points, spin-polarised, light settings) on 4 vCPUs (Intel Xeon), summing to 3.8 min.", "r²SCAN single point, 3 runs (spin-polarised): from 13 s (16 atoms, 192 k-points, light settings) to 20 s (16 atoms, 180 k-points, light settings) on 16 vCPUs (Intel Xeon), summing to 49 s.", "r²SCAN relaxation, 5 runs (spin-polarised): from 11 s (4 atoms, 686 k-points, 6 steps) to 40 s (8 atoms, 840 k-points, 4 steps) on 16 vCPUs, summing to 1.9 min.", "r²SCAN single point with band energies (4 atoms, 3,888 k-points, bands at 580 k-points, spin-polarised): 32 s on 16 vCPUs (Intel Xeon).", "r²SCAN single point with density of states (4 atoms, 2,662 k-points, spin-polarised): 15 s on 16 vCPUs (Intel Xeon).", "r²SCAN+SOC single point with density of states (4 atoms, 2,662 k-points): 43 s on 16 vCPUs (Intel Xeon).", "Together these used 83 vCPU-minutes."]}}